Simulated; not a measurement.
{"series": "Permittivity and gap: perovskite SrTiO₃ with 1 In for Ti and 1 M for Ti in 8 formula units, in the lowest arrangement found, stress-free", "what_changes": "M", "about": "These values are gathered from the members' own records, and the series may have further members that aren't given here. A pair of members is compared in the methods that have both. The methods disagree on it if two put it in opposite orders, each by more than any stated margin, and it's otherwise too close to tell if one is within that margin. Signs are counted likewise. A percentage is null where the mean size is within the margin. Agreement between methods doesn't show that they're right.", "quantities": [{"quantity": "1000 over the mean static permittivity", "methods_and_checks": ["DFT in VASP at 0 K, in small ordered cells, from structures that the learned potential PET-MAD proposed. Each functional has its own relaxations. A ferroelectric cell's permittivity is that of one frozen domain. So a dopant or strain that makes it more polar can lower it here, and yet raise it at room temperature, by bringing the Curie point nearer. No such permittivity has a check against measurements. Of the checks against measurements that bear on such cells, r²SCAN+rVV10 passed 2 and missed 3, as the members' records say. It missed the check of changes with doping and alloying. A doped cell is one arrangement in one shape of cell, either of which can decide the sign of a change. Undoped SrTiO₃ is slightly ferroelectric here in r²SCAN+rVV10 and PBEsol, but not in the LDA, so a change that undoes this can raise its permittivity. The real crystal isn't polar even when cold, because of its ions' quantum motion, which is left out here."], "members": [{"member": "Nb", "note": "As the cell repeats, its added Nb and In atoms form endless rows of sites under 4 Å apart. By formal charges, its ions' shifts give a polarisation in µC/cm² of 13.4 in r²SCAN+rVV10, 15.9 in PBEsol and 9.2 in the LDA. Its own record lists a doubt.", "r²SCAN+rVV10": 6.6, "PBEsol": 8.5}, {"member": "Ta", "note": "As the cell repeats, its added Ta and In atoms form endless rows of sites under 4 Å apart. Its own record lists a doubt.", "r²SCAN+rVV10": 5.8, "PBEsol": 6.4}]}, {"quantity": "the permittivity between fields of ±1 MV/cm along the most polarisable axis", "methods_and_checks": ["DFT in VASP at 0 K, in small ordered cells, from structures that the learned potential PET-MAD proposed. Each functional has its own relaxations. Of the checks against measurements that bear on such cells, r²SCAN+rVV10 passed none and missed 1, as the members' records say. A doped cell is one arrangement in one shape of cell, either of which can decide the sign of a change."], "members": [{"member": "Nb", "note": "As the cell repeats, its added Nb and In atoms form endless rows of sites under 4 Å apart. The field switches it in every functional. Its own record lists a doubt.", "r²SCAN+rVV10": 192.0, "PBEsol": 208.0, "LDA": 173.0}, {"member": "Ta", "note": "As the cell repeats, its added Ta and In atoms form endless rows of sites under 4 Å apart. The field switches it in r²SCAN+rVV10 and PBEsol. Its own record lists a doubt.", "r²SCAN+rVV10": 163.0, "PBEsol": 182.0}]}, {"quantity": "the gap, in eV", "methods_and_checks": ["DFT in VASP at 0 K, in small ordered cells, from structures that the learned potential PET-MAD proposed. Each functional has its own relaxations, but for the hybrids and any G₀W₀, which are on the r²SCAN+rVV10 structures. Of the checks against measurements that bear on such cells, HSE06 passed 1 and missed none, as the members' records say. A doped cell is one arrangement in one shape of cell, either of which can decide the sign of a change."], "members": [{"member": "Nb", "note": "As the cell repeats, its added Nb and In atoms form endless rows of sites under 4 Å apart. Its own record lists a doubt.", "r²SCAN+rVV10": 2.33, "PBEsol": 2.01, "LDA": 1.84, "HSE06": 3.43, "dielectric-dependent hybrid": 3.52}, {"member": "Ta", "note": "As the cell repeats, its added Ta and In atoms form endless rows of sites under 4 Å apart. Its own record lists a doubt.", "r²SCAN+rVV10": 2.37, "PBEsol": 2.03, "LDA": 1.92, "HSE06": 3.5, "dielectric-dependent hybrid": 3.6}], "agreement": {"margin": 0.02, "all methods": {"on_each_member's_sign": {"agree": 2, "disagree": 0}, "on_each_pair's_order": {"agree": 0, "disagree": 0, "too_close_to_tell": 1}}, "PBEsol against r²SCAN+rVV10": {"on_each_member's_sign": {"agree": 2, "disagree": 0}, "on_each_pair's_order": {"agree": 0, "disagree": 0, "too_close_to_tell": 1}, "mean_difference": -0.33, "mean_absolute_difference_as_percent_of_the_mean_size": 14.0, "mean_absolute_difference_in_changes_between_members_as_percent_of_their_mean_size": 50.0}, "LDA against r²SCAN+rVV10": {"on_each_member's_sign": {"agree": 2, "disagree": 0}, "on_each_pair's_order": {"agree": 1, "disagree": 0}, "mean_difference": -0.47, "mean_absolute_difference_as_percent_of_the_mean_size": 20.0, "mean_absolute_difference_in_changes_between_members_as_percent_of_their_mean_size": 100.0}, "HSE06 against r²SCAN+rVV10": {"on_each_member's_sign": {"agree": 2, "disagree": 0}, "on_each_pair's_order": {"agree": 1, "disagree": 0}, "mean_difference": 1.11, "mean_absolute_difference_as_percent_of_the_mean_size": 47.4, "mean_absolute_difference_in_changes_between_members_as_percent_of_their_mean_size": 75.0}, "dielectric-dependent hybrid against r²SCAN+rVV10": {"on_each_member's_sign": {"agree": 2, "disagree": 0}, "on_each_pair's_order": {"agree": 1, "disagree": 0}, "mean_difference": 1.21, "mean_absolute_difference_as_percent_of_the_mean_size": 51.5, "mean_absolute_difference_in_changes_between_members_as_percent_of_their_mean_size": 100.0}}}]}